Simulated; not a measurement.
{"formula": "Sr2ScWO6", "space_group": "P-1", "property": "a calculation that gave no result", "of": {"calculation": "magnetocrystalline anisotropy", "settings": {"functional": "r2SCAN", "self-consistent": false}}, "method": {"name": "magnetocrystalline anisotropy, for the crystal as relaxed in r²SCAN+U (U = 3 eV on W)", "program": "dft"}, "notes": ["The remaining notes are on the crystal's structure and ground state.", "The crystal's structure is within 0.1 Å of space group C2/m.", "The gap in r²SCAN+U may be too narrow, but a U on Mo or W can also open a gap in a crystal that is really a metal.", "The magnetic orders were compared without spin–orbit coupling, which is strong on W, and can change which is lowest.", "r²SCAN+U can choose the wrong magnetic order, or give one to a crystal that really has none.", "A U can give moments to a compound with one d electron that really has none, as it does the metal SrVO₃, and VO₂, whose ions really pair.", "With a U, an order of the d orbitals can distort a crystal far more than it really does."], "caution": "The crystal's structure or ground state is in some doubt; see the notes after the results.", "structure": {"cell": {"a": 5.654, "b": 5.661, "c": 5.662, "alpha": 119.35, "beta": 118.98, "gamma": 91.38}, "sites": [["Sr", "2i", 0.2424, 0.7507, 0.4921], ["Sc", "1a", 0, 0, 0], ["W", "1e", 0.5, 0.5, 0], ["O", "2i", 0.2173, 0.7085, 0.9989], ["O", "2i", 0.2219, 0.2203, 0.5089], ["O", "2i", 0.3266, 0.2589, 0.0603]], "relaxed_in": "r²SCAN+U (U = 3 eV on W)", "starting_structure": "a calculated one from the Alexandria database"}, "ground_state": {"method": "r²SCAN+U", "program": "dft", "energy_above_hull_meV_per_atom": 0, "magnetic_order": "antiferromagnetic"}, "notes_on_the_results": {"notes": ["The anisotropy is not settled, since r²SCAN loses the gap that the crystal has in its ground state; and since the spins' response to spin–orbit coupling could not be solved in second variation. The finest k-mesh has 168 points, with a smearing of 0.1 eV.", "The remaining notes are on the crystal's structure and ground state.", "The crystal's relaxation began in space group C2/m with 10 atoms in the primitive cell, and didn't keep that symmetry.", "The lowest calculated mixture of competing phases rests on the fitted energy of W, with which that metal's compounds are usually off by 0.1 eV for each of its atoms, and seldom by over 0.3. Alloys and other metal-rich compounds of W are left out in r²SCAN+U, and one of them might lower the mixture.", "The pattern of the opposed spins is in doubt, since the order that was lowest in rougher runs seems to lack a change of structure by which the ground state gained."]}, "run_times": {"this_calculation": ["r²SCAN single point with force-theorem magnetic anisotropy, stopped by an error (20 atoms, 32 k-points, spin-polarised): 49 s on 16 vCPUs (AMD EPYC).", "r²SCAN single point, 2 runs (20 atoms, spin-polarised): 30 s (32 k-points) and 83 s (168 k-points) on 16 vCPUs (AMD EPYC).", "pymatgen, Ewald sums of magnetic dipoles: 1 s on 4 vCPUs (AMD EPYC).", "Together these used 43 vCPU-minutes."]}}